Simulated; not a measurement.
{"material": "amorphous Hf₀.₅Sc₀.₅O₁.₅N₀.₁₇ on monolayer MoTe₂", "family": "amorphous insulators on monolayer channels", "design": {"channel": "MoTe2", "host": "Hf", "guest": "Sc", "share": 0.5, "nitrogen": 0.1}, "what": "one periodic stack of amorphous Hf₀.₅Sc₀.₅O₁.₅N₀.₁₇ and monolayer MoTe₂, with two interfaces", "formula": "Hf27Mo12Sc27H8N9O85Te24", "method": "A stack is periodic, with one perfect trigonal prismatic sheet of 12 formula units between the two faces of a film of the insulator. The film was melted and quenched alone by the learned potential PET-MAD, with every mass set to 25 u, and four hydrogens on each face, which extra anions balance (two H₂O in an oxide). Restraints kept it within 21 Å, the anions apart, and each hydrogen on an anion near its face. That potential, with D3's dispersion, laid the sheet on the film and set the stack's height. Then r²SCAN+rVV10 relaxed its atoms for up to about eight steps at Γ, and r²SCAN at one other k-point lined up the sheet and the film's middle by the potentials at their atoms. The insulator's edges are medians over 6 cells of the glass alone, which PET-MAD quenched and r²SCAN relaxed. They are from PBE0 with 1/ε∞ of exact exchange, in one snapshot of PET-MAD's zero-point and 300 K vibrations. The sheet is cut from the 2H crystal, as r²SCAN+rVV10 relaxes that. Its edges are the free sheet's in HSE06, each moved as spin–orbit coupling moves r²SCAN's. The code is our DFT code, but for the crystal, the spin–orbit shifts and the glass's ε∞, which are VASP's.", "check_against_measurements": {"summary": "This method failed its check, against 20 barriers for holes by photoemission on MoS₂ and WS₂ of one or more layers. A change of insulator was 1.31 eV off (root mean square), where 0.5 was allowed and predicting no change gives 1.28. The values were 1.0 eV off, and the worst, one each of TiO₂ and ZnO, 2.5 eV. Three changes of channel on silica were 0.95 eV off, against 0.57. Six conduction edges by internal photoemission were from 0.4 eV too low to 1.4 eV too high. These figures are from before hydrogen was tethered to the anions in the melt. The channel's gap, which the barrier for electrons subtracts, is unchecked, as are the density, the permittivity and the bonds.", "properties": {}}, "caveats": ["The barriers rest on the dipoles of the film's faces, which the potential and the assumed amount of hydrogen set, and the standard errors leave that out. The potential feels no long-range field, and nothing keeps a film unpolarised. So a stack's barriers are for the film's middle, between faces whose own can differ by 2 eV. An insulator that is grown on a sheet may meet it quite differently, and its screening of the sheet's gap isn't included.", "A stack has a gap if r²SCAN gives it over 0.3 eV at its one k-point. The others are averaged in, and the mean is unsound if they are the majority.", "By our own rule, a cell is partly crystallised if its cations' strongest Bragg peak is over half a perfect crystal's. Glassy ones have 0.15 to 0.4 of it, and some lie between.", "The hybrid's gaps of these glasses can miss those of real films by about 2 eV either way. Silica's is 9.9 eV against a measured 8.9 (Afanas'ev and Stesmans, 2000).", "The quick quench leaves defects in some films, such as molecules of water, or silicon with under four anions."], "this_stack": {"electron_barrier_ev": 2.085, "hole_barrier_ev": 1.6, "r2scan_gap_at_one_k_point_ev": 1.499}, "mean_of_all_stacks": {"electron_barrier_ev": 1.89, "hole_barrier_ev": 1.794, "percent_with_a_gap": 100.0}, "partly_crystallised": false, "strongest_bragg_peak_of_the_cations": 0.248, "closest_pair_across_without_hydrogen": {"atoms": "Te–O", "angstrom": 2.96}, "hydrogens_on_no_anion": 0, "oxygens_with_two_or_more_hydrogens": 0, "quench_ps": 13.8, "structure_from_learned_potential": {"lattice_angstrom": [[12.271, 0.0, 0.0], [-6.135, 10.627, 0.0], [0.0, 0.0, 23.503]], "sites_fractional": [["Mo", 0.1565, 0.6692, 0.0751], ["Te", 0.827, 0.3338, 0.0001], ["Te", 0.8238, 0.3344, 0.1517], ["Mo", 0.3235, 0.003, 0.0738], ["Te", 0.9901, 0.6669, 0.998], ["Te", 0.9881, 0.6683, 0.151], ["Mo", 0.1561, 0.1679, 0.0741], ["Te", 0.8246, 0.8362, 0.9961], ["Te", 0.8231, 0.8375, 0.1484], ["Mo", 0.3255, 0.5024, 0.0739], ["Te", 0.9912, 0.1703, 0.9974], ["Te", 0.99, 0.1669, 0.1509], ["Mo", 0.4903, 0.8356, 0.0743], ["Te", 0.1573, 0.5024, 0.9987], ["Te", 0.1602, 0.5033, 0.1515], ["Mo", 0.4888, 0.3347, 0.0722], ["Te", 0.154, 0.9996, 0.9983], ["Te", 0.1569, 0.0023, 0.1501], ["Mo", 0.6569, 0.6705, 0.0722], ["Te", 0.3208, 0.3334, 0.9971], ["Te", 0.3242, 0.3347, 0.15], ["Mo", 0.8239, 0.0033, 0.0729], ["Te", 0.4896, 0.6693, 0.9967], ["Te", 0.4916, 0.6696, 0.1503], ["Mo", 0.6581, 0.1679, 0.0748], ["Te", 0.3226, 0.8344, 0.998], ["Te", 0.3234, 0.838, 0.15], ["Mo", 0.8246, 0.5012, 0.0747], ["Te", 0.493, 0.1682, 0.9978], ["Te", 0.491, 0.171, 0.1494], ["Mo", 0.9893, 0.8343, 0.0737], ["Te", 0.6599, 0.5024, 0.9972], ["Te", 0.6533, 0.5011, 0.1471], ["Mo", 0.9926, 0.3354, 0.0759], ["Te", 0.6558, 0.0011, 0.9972], ["Te", 0.6573, 0.0014, 0.1509], ["Sc", 0.908, 0.5539, 0.5814], ["O", 0.1095, 0.8358, 0.8155], ["Sc", 0.3158, 0.16, 0.7005], ["O", 0.5761, 0.6973, 0.6346], ["Sc", 0.5776, 0.326, 0.6174], ["Sc", 0.8275, 0.5546, 0.708], ["Hf", 0.002, 0.8983, 0.6794], ["N", 0.4519, 0.4823, 0.4357], ["O", 0.7253, 0.6765, 0.837], ["Sc", 0.9114, 0.7848, 0.8068], ["N", 0.8257, 0.1005, 0.5413], ["Hf", 0.5098, 0.6678, 0.4633], ["O", 0.2001, 0.8105, 0.6888], ["O", 0.3505, 0.9624, 0.3686], ["Sc", 0.3825, 0.9405, 0.7165], ["Sc", 0.1727, 0.6701, 0.6376], ["Hf", 0.2068, 0.3413, 0.6374], ["O", 0.7111, 0.245, 0.4727], ["Sc", 0.2038, 0.1095, 0.5586], ["O", 0.2451, 0.3119, 0.4899], ["O", 0.5287, 0.4564, 0.6137], ["O", 0.7441, 0.7072, 0.2647], ["O", 0.1159, 0.258, 0.402], ["O", 0.5574, 0.2882, 0.8438], ["N", 0.4731, 0.0363, 0.4834], ["N", 0.9198, 0.9467, 0.5166], ["Sc", 0.9129, 0.7091, 0.2868], ["N", 0.0902, 0.6894, 0.5621], ["O", 0.5812, 0.606, 0.5267], ["O", 0.7889, 0.4157, 0.8826], ["N", 0.8382, 0.6605, 0.5383], ["O", 0.4011, 0.7924, 0.2729], ["Hf", 0.7481, 0.1147, 0.705], ["O", 0.6941, 0.5666, 0.3749], ["O", 0.8619, 0.291, 0.7522], ["O", 0.7175, 0.9595, 0.6519], ["O", 0.332, 0.7287, 0.5834], ["Sc", 0.7742, 0.4533, 0.3498], ["Sc", 0.6974, 0.4919, 0.8327], ["O", 0.5854, 0.0964, 0.7283], ["O", 0.674, 0.0149, 0.4422], ["O", 0.32, 0.5927, 0.4859], ["Hf", 0.4258, 0.4163, 0.5285], ["O", 0.0573, 0.5164, 0.7834], ["O", 0.4945, 0.4825, 0.8911], ["Hf", 0.7625, 0.9197, 0.4753], ["O", 0.338, 0.5347, 0.8099], ["O", 0.6051, 0.4186, 0.5003], ["Hf", 0.7238, 0.593, 0.4663], ["Sc", 0.7038, 0.8016, 0.6986], ["O", 0.0609, 0.1911, 0.5743], ["O", 0.2954, 0.7857, 0.7806], ["O", 0.2784, 0.2353, 0.7954], ["O", 0.747, 0.474, 0.63], ["O", 0.5899, 0.836, 0.5233], ["O", 0.8452, 0.3281, 0.3738], ["O", 0.887, 0.4012, 0.5432], ["O", 0.5763, 0.3418, 0.3335], ["O", 0.5369, 0.6642, 0.7438], ["O", 0.1365, 0.0311, 0.732], ["Hf", 0.504, 0.4648, 0.3561], ["Sc", 0.6981, 0.6355, 0.5988], ["O", 0.331, 0.4137, 0.7037], ["Sc", 0.1971, 0.4381, 0.4434], ["O", 0.4041, 0.2321, 0.543], ["O", 0.951, 0.6179, 0.3427], ["O", 0.3036, 0.1204, 0.885], ["O", 0.2212, 0.5771, 0.704], ["O", 0.0677, 0.9524, 0.6015], ["Hf", 0.9757, 0.0802, 0.7635], ["Sc", 0.778, 0.1016, 0.3617], ["O", 0.2807, 0.8125, 0.4543], ["Sc", 0.882, 0.4188, 0.8099], ["O", 0.371, 0.0575, 0.6536], ["O", 0.1455, 0.0834, 0.4713], ["N", 0.9875, 0.5574, 0.6749], ["O", 0.5398, 0.9842, 0.592], ["O", 0.3206, 0.3202, 0.3335], ["N", 0.6995, 0.7543, 0.4342], ["Sc", 0.7083, 0.7746, 0.3407], ["O", 0.8019, 0.5121, 0.2656], ["Hf", 0.5345, 0.6141, 0.8324], ["Sc", 0.4167, 0.3135, 0.8558], ["O", 0.8307, 0.8239, 0.6322], ["O", 0.0538, 0.2351, 0.8228], ["Hf", 0.6503, 0.0815, 0.5232], ["Hf", 0.5192, 0.5002, 0.7012], ["O", 0.9027, 0.0481, 0.4193], ["Hf", 0.8916, 0.391, 0.4522], ["O", 0.8686, 0.8763, 0.7472], ["Hf", 0.9447, 0.2884, 0.572], ["Hf", 0.1957, 0.0241, 0.8147], ["Sc", 0.2671, 0.2233, 0.4113], ["O", 0.5053, 0.6184, 0.3231], ["O", 0.5033, 0.307, 0.6992], ["O", 0.9712, 0.0564, 0.676], ["O", 0.1667, 0.0514, 0.3676], ["N", 0.0629, 0.8279, 0.4414], ["O", 0.7087, 0.6242, 0.695], ["O", 0.8925, 0.5994, 0.8045], ["Sc", 0.0848, 0.6863, 0.399], ["Sc", 0.5606, 0.233, 0.7641], ["O", 0.5054, 0.7677, 0.8357], ["Sc", 0.0204, 0.8202, 0.5305], ["Sc", 0.1505, 0.3119, 0.3241], ["O", 0.8316, 0.5106, 0.4395], ["Sc", 0.2238, 0.3625, 0.7784], ["O", 0.4643, 0.7679, 0.4009], ["O", 0.2406, 0.9717, 0.5339], ["O", 0.0891, 0.2891, 0.7173], ["O", 0.9026, 0.8365, 0.3396], ["Hf", 0.103, 0.7, 0.7593], ["O", 0.4108, 0.1862, 0.4193], ["Hf", 0.8917, 0.0049, 0.5967], ["O", 0.252, 0.2056, 0.6331], ["Sc", 0.4078, 0.0328, 0.5737], ["O", 0.5938, 0.0879, 0.3572], ["O", 0.0878, 0.5482, 0.4505], ["Hf", 0.2206, 0.6809, 0.5105], ["O", 0.7256, 0.4025, 0.7623], ["O", 0.2234, 0.7152, 0.3446], ["O", 0.0918, 0.418, 0.6191], ["O", 0.395, 0.0513, 0.2662], ["Hf", 0.2987, 0.875, 0.2909], ["O", 0.8603, 0.2485, 0.6482], ["O", 0.957, 0.1926, 0.3057], ["Hf", 0.3635, 0.6678, 0.3338], ["O", 0.2248, 0.4879, 0.3537], ["Sc", 0.2592, 0.972, 0.4468], ["Hf", 0.0065, 0.9399, 0.404], ["O", 0.8021, 0.0461, 0.7669], ["O", 0.3252, 0.454, 0.5827], ["Hf", 0.369, 0.6823, 0.7543], ["O", 0.3638, 0.0714, 0.7684], ["O", 0.9682, 0.7451, 0.724], ["O", 0.5911, 0.2008, 0.5664], ["Hf", 0.0156, 0.413, 0.7027], ["O", 0.532, 0.4637, 0.7862], ["Hf", 0.5135, 0.8119, 0.6085], ["O", 0.7184, 0.9374, 0.3317], ["O", 0.4546, 0.822, 0.6922], ["O", 0.016, 0.3204, 0.4846], ["Hf", 0.4884, 0.9464, 0.4137], ["O", 0.1153, 0.8462, 0.2775], ["Hf", 0.0284, 0.1582, 0.4827], ["Hf", 0.5422, 0.2373, 0.4819], ["O", 0.0195, 0.9934, 0.83], ["Sc", 0.4762, 0.1514, 0.3344], ["H", 0.7261, 0.4768, 0.2433], ["H", 0.932, 0.1336, 0.2745], ["H", 0.6758, 0.642, 0.2435], ["H", 0.1237, 0.9265, 0.2888], ["H", 0.3496, 0.0897, 0.9067], ["H", 0.0555, 0.2051, 0.8605], ["H", 0.7192, 0.337, 0.8956], ["H", 0.5669, 0.8556, 0.8382]]}, "structure_after_r2scan": {"lattice_angstrom": [[12.271, 0.0, 0.0], [-6.135, 10.627, 0.0], [0.0, 0.0, 23.503]], "sites_fractional": [["Mo", 0.127, 0.6774, 0.0783], ["Te", 0.7961, 0.3429, 0.0064], ["Te", 0.7973, 0.344, 0.1557], ["Mo", 0.2947, 0.0175, 0.0785], ["Te", 0.9609, 0.6783, 0.0017], ["Te", 0.9617, 0.6814, 0.154], ["Mo", 0.1266, 0.1772, 0.0769], ["Te", 0.7971, 0.8497, 0.0005], ["Te", 0.7957, 0.8516, 0.1519], ["Mo", 0.2965, 0.5165, 0.0764], ["Te", 0.9631, 0.1823, 0.0002], ["Te", 0.9626, 0.1785, 0.1541], ["Mo", 0.4658, 0.8471, 0.0783], ["Te", 0.1286, 0.5144, 0.0004], ["Te", 0.1331, 0.515, 0.1557], ["Mo", 0.4634, 0.3488, 0.0758], ["Te", 0.1278, 0.0121, 0.0005], ["Te", 0.1281, 0.0151, 0.1553], ["Mo", 0.6294, 0.6803, 0.0762], ["Te", 0.2938, 0.3458, 0.0004], ["Te", 0.2948, 0.3475, 0.1522], ["Mo", 0.7945, 0.0176, 0.0764], ["Te", 0.464, 0.6819, 0.9997], ["Te", 0.4644, 0.6794, 0.1541], ["Mo", 0.6267, 0.1751, 0.0804], ["Te", 0.2957, 0.8476, 0.003], ["Te", 0.2958, 0.8481, 0.1523], ["Mo", 0.7961, 0.513, 0.0797], ["Te", 0.4663, 0.1808, 0.0031], ["Te", 0.4618, 0.1846, 0.1551], ["Mo", 0.9641, 0.8487, 0.0775], ["Te", 0.6351, 0.5146, 0.0007], ["Te", 0.6253, 0.5122, 0.1523], ["Mo", 0.9682, 0.348, 0.0791], ["Te", 0.6269, 0.0139, 0.0005], ["Te", 0.629, 0.0113, 0.1571], ["Sc", 0.9124, 0.5458, 0.5814], ["O", 0.1147, 0.8331, 0.815], ["Sc", 0.3226, 0.1433, 0.6956], ["O", 0.5861, 0.6988, 0.6311], ["Sc", 0.5792, 0.3157, 0.6176], ["Sc", 0.832, 0.5489, 0.7069], ["Hf", 0.0109, 0.8948, 0.6779], ["N", 0.4378, 0.4819, 0.4332], ["O", 0.7303, 0.6691, 0.8343], ["Sc", 0.9175, 0.7824, 0.8053], ["N", 0.8386, 0.0997, 0.538], ["Hf", 0.5162, 0.669, 0.464], ["O", 0.2019, 0.8127, 0.69], ["O", 0.36, 0.9612, 0.3671], ["Sc", 0.3902, 0.9352, 0.7178], ["Sc", 0.1805, 0.6766, 0.6375], ["Hf", 0.2128, 0.3332, 0.6376], ["O", 0.717, 0.2507, 0.4693], ["Sc", 0.219, 0.1098, 0.5563], ["O", 0.2504, 0.3058, 0.4911], ["O", 0.5374, 0.4526, 0.6124], ["O", 0.7501, 0.7091, 0.2627], ["O", 0.1262, 0.2586, 0.4022], ["O", 0.5638, 0.2865, 0.8448], ["N", 0.4823, 0.029, 0.4841], ["N", 0.9232, 0.9363, 0.5154], ["Sc", 0.9145, 0.7055, 0.2863], ["N", 0.0953, 0.6853, 0.5617], ["O", 0.5916, 0.6015, 0.5234], ["O", 0.798, 0.4131, 0.8808], ["N", 0.844, 0.6534, 0.5389], ["O", 0.408, 0.7933, 0.2723], ["Hf", 0.7538, 0.1127, 0.7024], ["O", 0.6982, 0.5646, 0.3742], ["O", 0.8665, 0.2887, 0.7494], ["O", 0.7243, 0.9513, 0.6511], ["O", 0.3525, 0.7827, 0.5802], ["Sc", 0.7781, 0.4504, 0.3503], ["Sc", 0.7047, 0.4868, 0.8315], ["O", 0.592, 0.0941, 0.7276], ["O", 0.6843, 0.0174, 0.4412], ["O", 0.3294, 0.5967, 0.4932], ["Hf", 0.4319, 0.4161, 0.5274], ["O", 0.0664, 0.5122, 0.7809], ["O", 0.4923, 0.4789, 0.8911], ["Hf", 0.7693, 0.9187, 0.4739], ["O", 0.3432, 0.532, 0.8077], ["O", 0.6069, 0.4175, 0.4852], ["Hf", 0.737, 0.5961, 0.4644], ["Sc", 0.7106, 0.793, 0.6979], ["O", 0.0695, 0.1862, 0.5736], ["O", 0.301, 0.7797, 0.7788], ["O", 0.2799, 0.231, 0.7987], ["O", 0.751, 0.4625, 0.6303], ["O", 0.5962, 0.8303, 0.5223], ["O", 0.8552, 0.3253, 0.3738], ["O", 0.8918, 0.3935, 0.5422], ["O", 0.5785, 0.3392, 0.3358], ["O", 0.5406, 0.6556, 0.7407], ["O", 0.1444, 0.0279, 0.731], ["Hf", 0.5064, 0.4636, 0.3564], ["Sc", 0.7032, 0.6317, 0.5977], ["O", 0.3352, 0.4093, 0.7042], ["Sc", 0.2184, 0.4401, 0.4444], ["O", 0.4147, 0.241, 0.5415], ["O", 0.9556, 0.6115, 0.339], ["O", 0.3057, 0.1142, 0.886], ["O", 0.2289, 0.5773, 0.6998], ["O", 0.0773, 0.9526, 0.5999], ["Hf", 0.9822, 0.0783, 0.7612], ["Sc", 0.7855, 0.1051, 0.361], ["O", 0.284, 0.8103, 0.4513], ["Sc", 0.8912, 0.4149, 0.8084], ["O", 0.3801, 0.0447, 0.6495], ["O", 0.1491, 0.0787, 0.4705], ["N", 0.9954, 0.5561, 0.6733], ["O", 0.5747, 0.0012, 0.5933], ["O", 0.3247, 0.3164, 0.3329], ["N", 0.7034, 0.7522, 0.4327], ["Sc", 0.7126, 0.7744, 0.3394], ["O", 0.7945, 0.5082, 0.2661], ["Hf", 0.5383, 0.6076, 0.8306], ["Sc", 0.4204, 0.3087, 0.8573], ["O", 0.8406, 0.8182, 0.6319], ["O", 0.0556, 0.2316, 0.8223], ["Hf", 0.6666, 0.0944, 0.5209], ["Hf", 0.5221, 0.4893, 0.7006], ["O", 0.9124, 0.0465, 0.4188], ["Hf", 0.9026, 0.3913, 0.4515], ["O", 0.8763, 0.8747, 0.7454], ["Hf", 0.9574, 0.287, 0.5706], ["Hf", 0.2006, 0.0224, 0.8143], ["Sc", 0.2711, 0.2174, 0.4098], ["O", 0.5115, 0.6166, 0.321], ["O", 0.5053, 0.2984, 0.6993], ["O", 0.9801, 0.0525, 0.6742], ["O", 0.1725, 0.0436, 0.3677], ["N", 0.0647, 0.8218, 0.4408], ["O", 0.7116, 0.6168, 0.694], ["O", 0.9034, 0.5947, 0.8025], ["Sc", 0.0861, 0.6797, 0.3976], ["Sc", 0.5651, 0.2279, 0.7652], ["O", 0.5158, 0.7652, 0.8319], ["Sc", 0.025, 0.8172, 0.5299], ["Sc", 0.157, 0.3138, 0.3246], ["O", 0.8496, 0.5166, 0.4371], ["Sc", 0.2275, 0.3578, 0.7791], ["O", 0.4686, 0.7651, 0.4007], ["O", 0.2497, 0.9701, 0.531], ["O", 0.0934, 0.2827, 0.7169], ["O", 0.9062, 0.8333, 0.3396], ["Hf", 0.1067, 0.6964, 0.7598], ["O", 0.4097, 0.1746, 0.42], ["Hf", 0.9018, 0.0006, 0.5947], ["O", 0.2625, 0.2011, 0.6319], ["Sc", 0.4022, 0.983, 0.5716], ["O", 0.6033, 0.0906, 0.3568], ["O", 0.0983, 0.5495, 0.45], ["Hf", 0.2276, 0.6837, 0.5086], ["O", 0.73, 0.3985, 0.7619], ["O", 0.228, 0.7126, 0.3429], ["O", 0.1016, 0.4136, 0.6186], ["O", 0.4026, 0.0496, 0.2652], ["Hf", 0.303, 0.8728, 0.2894], ["O", 0.8696, 0.2448, 0.6461], ["O", 0.9638, 0.191, 0.3067], ["Hf", 0.3691, 0.6675, 0.3326], ["O", 0.2326, 0.488, 0.3542], ["Sc", 0.2634, 0.9689, 0.4434], ["Hf", 0.0104, 0.9363, 0.4038], ["O", 0.8094, 0.0457, 0.7637], ["O", 0.3325, 0.4485, 0.5841], ["Hf", 0.3749, 0.6766, 0.7513], ["O", 0.37, 0.0674, 0.7676], ["O", 0.9705, 0.7401, 0.7233], ["O", 0.5996, 0.2043, 0.5632], ["Hf", 0.0228, 0.4101, 0.7003], ["O", 0.5352, 0.456, 0.7863], ["Hf", 0.536, 0.8248, 0.608], ["O", 0.7252, 0.9383, 0.3318], ["O", 0.4621, 0.8201, 0.6905], ["O", 0.03, 0.3233, 0.4846], ["Hf", 0.4983, 0.9465, 0.4125], ["O", 0.118, 0.8427, 0.2779], ["Hf", 0.0361, 0.158, 0.4819], ["Hf", 0.543, 0.2333, 0.4831], ["O", 0.0243, 0.9903, 0.8283], ["Sc", 0.4814, 0.1485, 0.3344], ["H", 0.713, 0.4747, 0.2486], ["H", 0.942, 0.1223, 0.2807], ["H", 0.6761, 0.6387, 0.2467], ["H", 0.1272, 0.9232, 0.2896], ["H", 0.3499, 0.0824, 0.9082], ["H", 0.0565, 0.1993, 0.8596], ["H", 0.7294, 0.3344, 0.8946], ["H", 0.5775, 0.8532, 0.8346]]}, "definitions": "The barrier for holes is the channel's valence edge less the insulator's, and that for electrons is the insulator's conduction edge less the channel's. By our own rule, the glass's valence edge passes over one filled level for every 20 anions, which in oxides usually puts it 0.2 to 0.7 eV under the highest, and with nitrogen can put it further. Its conduction edge passes over up to as many empty levels that are spread over fewer than ten atoms.", "run_times": ["r²SCAN and HSE06 on the channel in our DFT code, 2 runs (3 to 12 atoms): 17 to 235 s each on 16 vCPUs (AMD EPYC, Intel Xeon).", "melt, quench and vibrations of the glass with PET-MAD, 6 runs (101 atoms): 1,598 to 2,360 s each on 4 vCPUs (AMD EPYC).", "r²SCAN relaxation of the glass in our DFT code, 6 runs (101 atoms): 128 to 354 s each on 16 vCPUs (AMD EPYC, Intel Xeon).", "levels of the glass in our DFT code, once with HSE06 and twice with dielectric-dependent PBE0, 6 runs (101 atoms): 364 to 923 s each on 16 vCPUs (AMD EPYC, Intel Xeon).", "melt and quench of the film with PET-MAD, 16 runs (156 atoms): 2,751 to 3,419 s each on 4 vCPUs (AMD EPYC).", "relaxation of the sheet on the film with PET-MAD and D3, 16 runs (192 atoms): 539 to 906 s each on 4 vCPUs (AMD EPYC).", "r²SCAN+rVV10 relaxation of the stack in our DFT code, 16 runs (192 atoms): 168 to 335 s each on 16 vCPUs (AMD EPYC, Intel Xeon)."]}